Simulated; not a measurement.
{"formula": "BaVO3Cl", "space_group": "Pnma", "property": "Seebeck coefficient against doping and temperature", "of": {"carriers": "holes"}, "method": {"name": "Boltzmann equation at a constant relaxation time, on r²SCAN's bands with spin–orbit coupling", "program": "The DFT code and BoltzTraP2 26.3.1", "known_error": "In our only tests with gaps over 1 eV in r²SCAN, on three oxides and TiCoSb, whose gaps reach 2.2 eV, it fell short of all 14 measured coefficients, typically by a third. Our checks add no k-points between the lines that a note describes, so a value can occasionally be off by several times what they show, above all where many bands cross near an edge, as in a supercell."}, "notes": ["Each mass is that of one parabolic band with as many holes and the same conductivity or Seebeck coefficient.", "While one sign of carrier conducts, the coefficient depends on how the relaxation time changes with energy, and not on its length. The second set of values has scattering in proportion to the density of states, which in doped crystals missed measurements by more, nearly always falling short, and sometimes had the wrong sign.", "The highest power factor is sought among the dopings of 10¹⁷ to 10²¹ per cm³ that give the coefficient the carriers' own sign, and leave the Fermi level within 0.5 eV of the gap.", "Doping only moves the Fermi level in the static crystal's bands, which is crude at 10²¹ per cm³. Phonon drag and polarons are left out, and whether the crystal can be so doped or so heated isn't calculated.", "The remaining notes are on the crystal's structure and ground state.", "In our tests on thirteen oxides of pentavalent V, the gap in r²SCAN was from 13% narrower than the measured one to 30% wider, and more often wider."], "caution": "Some of these results are doubtful; see the notes after them.", "structure": {"cell": {"a": 10.516, "b": 5.271, "c": 7.387}, "sites": [["Ba", "4c", 0.1958, 0.25, 0.0972], ["V", "4c", 0.0428, 0.25, 0.5485], ["O", "4c", 0.143, 0.25, 0.7142], ["O", "8d", 0.0932, 0.5073, 0.4058], ["Cl", "4c", 0.3956, 0.25, 0.4251]], "relaxed_in": "r²SCAN", "starting_structure": "a calculated one from the Materials Project"}, "values": {"net_doping_per_cm3": [1e+18, 1e+19, 1e+20, 1e+21], "seebeck_coefficient_microvolt_per_K": {"300 K": [716, 517, 318, 118], "600 K": [756, 557, 358, 156], "900 K": [789, 591, 392, 193]}, "seebeck_coefficient_with_scattering_by_density_of_states_microvolt_per_K": {"300 K": [714, 516, 318, 126], "600 K": [753, 555, 356, 152], "900 K": [778, 579, 380, 178]}, "seebeck_coefficient_by_axis_microvolt_per_K": {"a": {"300 K": [null, null, null, null], "600 K": [null, null, null, null], "900 K": [null, null, null, null]}, "b": {"300 K": [720, 522, 323, 121], "600 K": [756, 557, 358, 154], "900 K": [784, 586, 387, 186]}, "c": {"300 K": [657, 458, 258, 42], "600 K": [713, 514, 316, 120], "900 K": [789, 591, 394, 210]}}, "conductivity_over_relaxation_time_1e18_per_ohm_m_s": {"300 K": [0.0076, 0.076, 0.75, 6.6], "600 K": [0.0053, 0.053, 0.52, 4.6], "900 K": [0.0036, 0.036, 0.35, 3.1]}, "conductivity_over_relaxation_time_by_axis_1e18_per_ohm_m_s": {"a": {"300 K": [null, null, null, null], "600 K": [null, null, null, null], "900 K": [null, null, null, null]}, "b": {"300 K": [0.021, 0.21, 2.1, 19], "600 K": [0.015, 0.15, 1.5, 13], "900 K": [0.0099, 0.099, 0.98, 8.7]}, "c": {"300 K": [0.0018, 0.018, 0.17, 0.99], "600 K": [0.00081, 0.0081, 0.078, 0.56], "900 K": [0.00049, 0.0049, 0.048, 0.4]}}, "fermi_level_below_the_valence_band_top_eV": {"300 K": [-0.17, -0.11, -0.05, 0.03], "600 K": [-0.38, -0.26, -0.14, 0.0], "900 K": [-0.61, -0.43, -0.25, -0.06]}, "conductivity_mass_in_electron_masses": {"300 K": [3.7, 3.7, 3.8, 4.2], "600 K": [5.3, 5.3, 5.4, 6.1], "900 K": [7.9, 7.9, 8.0, 9.0]}, "seebeck_mass_in_electron_masses": {"300 K": [5.6, 5.6, 5.5, 4.4], "600 K": [3.8, 3.8, 3.8, 3.2], "900 K": [3.3, 3.3, 3.3, 3.0]}, "highest_power_factor_over_relaxation_time_1e10_W_per_m_K2_s": {"300 K": 11, "600 K": 12, "900 K": 12}, "doping_at_that_power_factor_per_cm3": {"300 K": 5e+20, "600 K": 7e+20, "900 K": 9e+20}, "seebeck_coefficient_at_that_power_factor_microvolt_per_K": {"300 K": 186, "600 K": 194, "900 K": 200}, "gap_of_these_bands_eV": 2.51}, "ground_state": {"method": "r²SCAN", "program": "dft", "energy_above_hull_meV_per_atom": 0, "magnetic_order": "none"}, "notes_on_the_results": {"notes": ["The bands have a gap of 2.51 eV, against a gap of 2.52 eV without spin–orbit coupling.", "Within 0.3 eV of their top, the valence bands have maxima at the zone-boundary point k = (0, 0, 0.5) (one valley, shared by 2 bands), at a point near k = (0, 0.18, 0.23) (2 valleys, 0.21 eV lower) and at a point near k = (0.5, 0.17, 0.5) (2 valleys, 0.24 eV lower). Here k is in the reciprocal axes of the conventional cell. Valleys with a barrier of under 15 meV between them count as one. Where two bands cross, the interpolation can make the crossing look like a valley.", "The sums count the calculated bands' states within 1.2 eV of the band edges, with BoltzTraP2's limit on the Fermi function's argument (fd._FD_XMAX) set to 60. For the second set, our script finds the mean squared velocity at each energy in bins of 0.005 meV, on up to eight randomly shifted k-meshes.", "BoltzTraP2 interpolated the bands from 133 k-points that symmetry leaves distinct, and misses further points near the edges by about 1 meV. The crystal's lattice planes lie up to 10.5 Å apart, so each k-point near a band edge was put on a line of 12 across the zone, at right angles to those planes. As a check, the sums were repeated with lines of half as many, and with a Fourier series that is smoother from one line to the next, each time with other random shifts. That changes the given tables of Seebeck coefficients and conductivities by 3% or less, with a coefficient's size taken as at least 86 μV/K and at most 500. Any that it changes by over 5%, or doesn't give, is null, as is an axis's coefficient wherever its conductivity is. So is any mass or power factor that rests on one, or itself changes by over 10%, or whose best doping isn't settled.", "The values without an axis are for grains of all orientations side by side. It can conduct under 5% as well along a and along c as it does at best, so the coefficient there is of little use."]}, "run_times": {"this_property": ["r²SCAN+SOC single point with band energies, 2 runs (24 atoms, 45 k-points): 19 s (bands at 26 k-points) and 40 s (bands at 51 k-points) on 16 vCPUs (AMD EPYC).", "r²SCAN+SOC single point with band energies (24 atoms, 45 k-points, bands at 90 k-points): 2.5 min on 16 vCPUs (Intel Xeon).", "BoltzTraP2, band interpolation and Boltzmann transport, 3 runs (24 atoms, 26 bands): from 21 s (72 irreducible k-points) to 24 s (133 irreducible k-points) on 4 vCPUs (AMD EPYC), summing to 67 s.", "BoltzTraP2, band interpolation and search for valleys (24 atoms, 26 bands, 49 irreducible k-points): 2 s on 4 vCPUs (Intel Xeon).", "Together these used 60 vCPU-minutes."]}}